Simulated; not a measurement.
{"formula": "WO3", "space_group": "R-3c", "property": "effective masses", "method": {"name": "r²SCAN without spin–orbit coupling or phonons, as the bare bands' conductivity masses, averaged over each edge's carriers at 300 K", "program": "The DFT code and BoltzTraP2 26.3.1", "known_error": "We have no test on bands as narrow as its holes', whose masses depend strongly on the functional, and whose real carriers often hop as small polarons, while in our tests the electrons' masses of 12 semiconductors were 8% off HSE06's."}, "notes": ["A carrier's mass is the harmonic mean over directions.", "The distance to the next band is the least at one k-point, among the states within 0.1 eV of the edge.", "Spin–orbit coupling on its heavy atoms can change the masses markedly.", "Coordinates of k are in the reciprocal axes of the conventional cell.", "The remaining notes are on the crystal's structure and ground state.", "The gap in r²SCAN is typically 20 to 30% too narrow, by our tests.", "With spin–orbit coupling a gap in r²SCAN is usually too narrow, so it needn't be nearer the real one than the gap without."], "caution": "Some of these results are doubtful; see the notes after them.", "values": {"electron_mass_mₑ": 0.31, "electron_masses_by_direction_mₑ": {"in the ab plane": 0.32, "along c": 0.29}, "electron_density_of_states_mass_mₑ": 1.8, "effective_density_of_conduction_states_at_300_K_per_cm3": 6e+19, "conduction_bottom_at": "zone-boundary point k = (0, 0.5, 1)", "distance_to_the_next_conduction_band_eV": 0.0, "hole_mass_mₑ": 3.3, "hole_masses_by_direction_mₑ": {"in the ab plane": 3.2, "along c": 3.5}, "hole_density_of_states_mass_mₑ": 15, "effective_density_of_valence_states_at_300_K_per_cm3": 1.5e+21, "valence_top_at": "zone-boundary point k = (0, 0.5, 1)", "distance_to_the_next_valence_band_eV": 0.0}, "measured": ["Measured on WO3 (P21/c): electron mass 0.9 m_e (298 K, approximate value)."], "structure": {"cell": {"a": 5.245, "c": 13.153}, "sites": [["W", "6b", 0, 0, 0], ["O", "18e", 0.4353, 0, 0.25]], "relaxed_in": "r²SCAN", "starting_structure": "a calculated one from the Open Quantum Materials Database"}, "ground_state": {"method": "r²SCAN", "program": "dft", "energy_above_hull_meV_per_atom": 40, "magnetic_order": "none"}, "notes_on_the_results": {"notes": ["With spin–orbit coupling the conduction bottom is at Γ, so the electrons' masses may differ from these.", "The remaining notes are on the crystal's structure and ground state.", "The crystal lies 40 meV per atom above another structure of this formula, a measured one (COD 2106293) in space group P-1."]}, "run_times": {"this_property": ["r²SCAN single point with band energies, 4 runs (8 atoms, 108 k-points): from 4 s (bands at 1 k-point) to 13 s (bands at 257 k-points) on 4 vCPUs (AMD EPYC), summing to 34 s.", "r²SCAN single point with band energies, 3 runs (8 atoms, 108 k-points): from 7 s (bands at 320 k-points) to 12 s (bands at 280 k-points) on 16 vCPUs (AMD EPYC), summing to 28 s.", "BoltzTraP2, band interpolation and Boltzmann transport (8 atoms, 6 bands, 822 irreducible k-points): 60 s on 4 vCPUs (Intel Xeon).", "Together these used 14 vCPU-minutes."]}}